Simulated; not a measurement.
{"formula": "SrHfS3", "space_group": "Pnma", "property": "point defect", "of": {"defect": "Hf on Sr's site"}, "method": {"name": "HSE06 supercell at one k-point, with the atoms held where r²SCAN left them after a search in PBEsol, and corrected for its size", "program": "VASP 6.6.1, with our DFT code for the band gap and the permittivities, and pydefect 0.10.1 for the correction", "known_error": "This sort of defect wasn't checked systematically, but donors' levels deeper than 0.1 eV were 0.3 eV from measured ones on average, and anion vacancies' 0.5 eV."}, "notes": ["Charges from +2 to 0 were calculated, in a supercell of 60 atoms whose images lie 9.8 Å apart. There, at one mean-value k-point, away from Γ, VASP relaxed eleven defect structures with PBEsol, and then, with r²SCAN, the best at each charge that the defect held. A relaxation stops, often at its first step in the second functional, once it is predicted to gain under 4 meV more in the first or 8 meV in the second, and that gain is counted. One that runs out of steps may have up to 50 meV left. The size correction (after Kumagai and Oba) uses a static permittivity of 36 to 40 by axis.", "Only the nearest neighbours are listed, so longer bonds may be left out.", "A shallow level's depth isn't the hybrid's own, since the model takes its mass and permittivity from the study in r²SCAN.", "The remaining notes are on the crystal's structure and ground state.", "The gap in r²SCAN is typically 20 to 30% too narrow, by our tests.", "With spin–orbit coupling a gap in r²SCAN is usually too narrow, so it needn't be nearer the real one than the gap without."], "caution": "Some of these results are doubtful; see the notes after them.", "values": {"host_band_gap_eV": 2.32, "stable_charges": [2, 1, 0], "further_charges_may_be_stable": true, "transition_levels": [{"charges": "+2/+1", "above_valence_band_eV": 2.31, "below_conduction_band_eV": 0.02, "kind": "shallow donor"}, {"charges": "+1/0", "above_valence_band_eV": 2.32, "below_conduction_band_eV": 0.0, "kind": "shallow donor"}]}, "structure": {"cell": {"a": 7.088, "b": 9.746, "c": 6.741}, "sites": [["Sr", "4c", 0.0768, 0.25, 0.4768], ["Hf", "4a", 0, 0, 0], ["S", "4c", 0.4823, 0.25, 0.5941], ["S", "8d", 0.1981, 0.548, 0.694]], "relaxed_in": "r²SCAN", "starting_structure": "a calculated one from the Materials Project"}, "ground_state": {"method": "r²SCAN", "program": "our DFT code", "energy_above_hull_meV_per_atom": 7, "magnetic_order": "none"}, "notes_on_the_results": {"notes": ["VASP then ran HSE06 on three of the defect's structures and on the perfect cell, with the atoms held. Those are the states that were stable in r²SCAN or might become so, with any other spin that lay lowest in PBEsol but that neither of the two could hold, and the hybrid hasn't tested any other charge. The valence-band top is the perfect cell's highest level, moved by r²SCAN's step from its k-point to the true top, and the gap of 2.3 eV is HSE06's by our DFT code. These values leave out spin–orbit coupling, which narrows the ground state's gap by 0.11 eV.", "As the Fermi level rises through the gap, the defect's charge goes from +2 to +1, then 0. (+2/+1) is shallow: no deeper state of its electron was found, and a hydrogen-like model with a calculated band mass of 0.45 free-electron masses binds it by roughly 0.017 eV. (+1/0) is shallow: no deeper state of its electron was found, and a hydrogen-like model with a calculated band mass of 0.45 free-electron masses binds it by under 0.01 eV. No negative state was found to be stable in the gap.", "Counting from the valence-band top, the study from r²SCAN's energies, in the same gap, has (+2/0) at 2.29 eV.", "At a charge of +2, it has 8 S at 2.62 to 3.50 Å, where Sr had 8 S at 2.97 to 3.36 Å.", "Where Hf has a partly filled d or f shell, its levels are less sure, since its structures and spins come from semilocal functionals, and a hybrid too can misplace such a shell. No run was made at a negative charge, since the search stops where PBEsol shows no level of the defect's own for more electrons, so such a state isn't ruled out.", "The remaining notes are on the crystal's structure and ground state.", "The crystal lies 7 meV per atom above another structure of this formula, one from OQMD in space group Pnma too but with its atoms arranged differently."]}, "run_times": {"this_property": ["Our DFT code, r²SCAN single point (20 atoms, 24 k-points): 33 s on 4 vCPUs (AMD EPYC).", "Our DFT code, HSE06 single point with band energies (20 atoms, 24 k-points, bands at 5 k-points): 4.3 min on 16 vCPUs (AMD EPYC).", "Our DFT code, r²SCAN single point with band energies (20 atoms, 54 k-points, bands at 4 k-points): 37 s on 4 vCPUs (AMD EPYC).", "Our DFT code, r²SCAN DFPT Γ-point phonons, permittivity and Born charges with their ground state (20 atoms, 36 k-points, further k-points of its own for the field's response): 3.1 min on 16 vCPUs (AMD EPYC).", "pydefect, finite-size charge corrections, 12 runs: 2 to 3 s each on 4 vCPUs (AMD EPYC), summing to 26 s.", "Its runs, timed or not, include those on the perfect crystal, and the semilocal search for the defect's structures."]}}